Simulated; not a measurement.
{"formula": "Pd2TeSe3", "space_group": "C2/m", "property": "optical response and colour of a metal", "method": {"name": "r²SCAN+rVV10", "program": "dft", "known_error": "In our tests on 21 metals, its reflectance near 633 nm missed the measured one by 4 percentage points in the median, but by 19 to 28 in copper, TiN and AuAl₂, and in an earlier test by 38 in VN."}, "notes": ["The spectrum is that of independent particles, without local fields or spin–orbit coupling. The free electrons' damping isn't calculated, but taken as 0.1 eV. The transitions between bands are smeared by 0.1 eV, and their lifetimes, which would smooth peaks and dips, are left out.", "A reflectance is a flat surface's at normal incidence, and the colour is that of its mirror reflection in daylight. They and ε are means over polarisations. The film is free-standing and has that mean ε, and the sunlight is AM1.5G. The sphere is far smaller than the wavelength, and a value for a range is a mean over photon energy.", "Local fields would change ε most for light polarised perpendicular to its layers.", "The lowest plasmon is taken as the first energy at which ε₁ rises through zero with an ε₂ under 2, or under 5 if that zero is sharp. The strongest peak of energy loss can lie far higher."], "values": {"unscreened_plasma_energy_of_free_electrons_eV": 4.26, "least_unscreened_plasma_energy_over_polarisations_eV": 3.87, "polarisation_of_plasmon_and_onset": "in the direction in which the crystal conducts best", "lowest_plasmon_eV": 5.26, "interband_onset_eV": null, "reflectance_percent": {"450 nm": 70, "550 nm": 73, "633 nm": 70, "650 nm": 69}, "permittivity_at_633_nm": {"ε1": -14, "ε2": 28}, "interband_ε2": {"0.5 eV": 67, "0.75 eV": 60, "1 eV": 51, "1.25 eV": 42, "1.5 eV": 36, "2 eV": 27, "3 eV": 8.1, "5 eV": 2.2}, "plasmonic_quality_−ε1/ε2_at_633_nm": 0.51, "colour_CIELAB": {"L*": 88, "a*": -2, "b*": 1, "C*": 2}, "sunlight_absorbed_by_an_opaque_piece_percent": 30, "daylight_through_a_10_nm_film_percent": 18, "width_of_hyperbolic_range_eV": 0.0, "absorption_of_a_small_sphere_in_water_um2_per_um3": {"400 to 700 nm": 14, "700 to 1350 nm": 3.5}, "mean_interband_ε2_from_800_to_2500_nm": 50}, "structure": {"cell": {"a": 11.953, "b": 3.834, "c": 11.902, "beta": 112.47}, "sites": [["Pd", "4i", 0.1246, 0, 0.3771], ["Pd", "4i", 0.3702, 0, 0.1203], ["Te", "4i", 0.1154, 0, 0.7214], ["Se", "4i", 0.1416, 0, 0.0251], ["Se", "4i", 0.3554, 0, 0.4757], ["Se", "4i", 0.3994, 0, 0.7721]], "relaxed_in": "r²SCAN+rVV10", "starting_structure": "a calculated one from the Alexandria database"}, "ground_state": {"method": "r²SCAN+rVV10", "program": "dft", "energy_above_hull_meV_per_atom": 8, "magnetic_order": "none"}, "notes_on_the_results": {"notes": ["The free electrons' plasma energy is 4.26 eV (4.5 along b, 4.3 at 37° from c and 3.9 at 14° from a). The plasmon is given for light polarised in the direction in which the crystal conducts best. With the transitions between bands, the lowest plasmon lies at 5.26 eV, where that polarisation's ε₁ rises through zero and ε₂, with the free electrons' part, is 1.8.", "For light polarised in the direction in which the crystal conducts best, the ε₂ of the transitions between bands is already over 1 at 0.3 eV, the lowest energy that is looked at, so no onset is given. A clear window, in which it stays under 1 just above the plasmon, is looked for only where the plasmon lies under 5 eV.", "At 633 nm, depending on the polarisation, the reflectance runs from 65 to 73%, a contrast of 8 points.", "Between 0.5 and 5 eV, a small sphere of it in water absorbs with its most prominent peak at 4.78 eV, where its cross-section for each volume is 147 μm² per μm³ and ε is −2.0 + 2.3i for the polarisation that absorbs most. The sphere's plasmon needs ε₁ near −3.5 and a small ε₂.", "From 5.27 eV to 6.10 eV, ε₁ is negative for one polarisation and positive for another, and that is the widest of several such stretches. But to count as hyperbolic it has to be larger in size than ε₂ in both, and no such range is 0.05 eV wide. Within that stretch it comes nearest at 5.48 eV, where ε is −1.1 + 3.0i at 33° from a and 0.71 + 2.0i at 55° from c."]}, "run_times": {"this_property": ["r²SCAN+rVV10 single point with independent-particle optics (12 atoms, 288 k-points, 144-point k-mesh for the optics, 194 bands, k·p interpolation between the k-points): 77 s on 16 vCPUs (AMD EPYC)."]}}